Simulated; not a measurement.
{"reaction": "GeMe3(nPr) → GeHMe3 + propene", "what": "β-Hydride elimination from nPr in trimethyl(propyl)germane, in the gas", "ligands": {"Me": "methyl", "nPr": "propyl"}, "about": "Each species is calculated as one uncharged molecule in vacuum, in its lowest form found, whatever its form in a real solid, liquid or vapour. Molecules are chosen to fill series, and some have never been made.", "series": ["β-Hydride elimination from nPr in MMe3(nPr), in the gas", "β-Hydride elimination from X in GeMe3X, in the gas", "β-Hydride elimination from nPr in Ge(nPr)Z3, in the gas"], "method": {"program": "The DFT code, in Gaussian basis sets, with all electrons and scalar relativity (X2C).", "structures": "Shapes, conformers and spins were searched with the learned potential OrbMol-v2. The lowest few of each spin were then relaxed in PBE0-D3(BJ), which also gave the harmonic vibrations. That used x2c-TZVPPall on C and H, and the energies' basis on other atoms.", "energies": "Single points on those structures, each with a search for lower electronic states, in x2c-TZVPPall (quadruple zeta from K on) with added diffuse functions, and with no counterpoise correction. Open shells are unrestricted, and so is a singlet where that lowers it. Each species has the spin that is lowest in ωB97M-V, which is the main method. ωB97M(2) is a double hybrid.", "CCSD(T)": "On restricted Hartree–Fock orbitals, in x2c-TZVPPall, plus MP2's change on going to x2c-QZVPPall with added diffuse functions. Hf to Hg instead have cc-pwCVTZ-PP and cc-pwCVQZ-PP, with core potentials. The valence is correlated, with any shells just under it, and the rest is frozen. It isn't extrapolated to a complete basis.", "thermal_terms": "An ideal gas at 1 bar, of rigid rotors with PBE0-D3(BJ)'s unscaled harmonic vibrations. The entropy of modes under about 100 cm⁻¹ is damped by Grimme's formula. Only one conformer counts, so entropies and free energies of floppy molecules are rough. All the methods share these terms, and the spin–orbit shift.", "charges_and_bond_orders": "Intrinsic charges and spin populations come from the DFT code's own form of intrinsic atomic orbitals, and bond orders are Wiberg–Mayer indices in similar orbitals.", "spin_orbit_coupling": "Only degenerate radicals' first-order lowering is counted, from their PBE0 orbitals, or for a free atom from the DFT code's built-in PBE atom."}, "check_against_measurements": "This kind of step is unchecked, as the check had no such case. On 16 measured enthalpies of reductive elimination (of H2, CH4, SiH4 or a halogen, mostly from groups 13 and 14), ωB97M-V is off by a mean of 11 kJ/mol (3.7%), and passes the marks that were set beforehand.", "check_of_the_search": "Of 139 random reactions that were searched again, with 2.5 times the effort and other random starts, 0 of 263 species and 2 of 32 saddles came out over 4 kJ/mol lower. The largest fall in a barrier was 41 kJ/mol (13%). The reaction enthalpies moved by a mean of 0.1 kJ/mol (0.04%). That leaves out 1 whose repeat hadn't ended.", "products_less_reactants": {"enthalpy_at_298_K_kJ_per_mol": {"ωB97M-V": 105.1, "PBE0-D3(BJ)": 115.0, "r²SCAN-D4": 105.7, "ωB97M(2)": 107.4, "CCSD(T)": 105.2}, "agreement": "The 5 values agree on its sign. They span 10 kJ/mol, or 9% of ωB97M-V's.", "its_parts_kJ_per_mol": {"ωB97M-V electronic energy": 120.5, "spin–orbit shift": 0.0, "PBE0-D3(BJ) zero-point energy": -16.3, "heating to 298 K": 0.9}, "PBE0-D3(BJ)_entropy_at_298_K_J_per_mol_K": 161, "ωB97M-V_Gibbs_energy_at_1_bar_kJ_per_mol": {"298 K": 57, "500 K": 22, "700 K": -12}, "D3(BJ)_dispersion's_part_of_PBE0's_value_kJ_per_mol": 13.2}, "barrier": {"path": "One step, in the reactant's spin, in which a hydrogen moves from the ligand's β carbon to the centre, through a four-membered ring. No other mechanism was searched, and one may be faster.", "search": "It's the lowest found in 16 tries with the learned potential OrbMol-v2, refined in PBE0-D3(BJ). It was followed downhill to both sides in PBE0-D3(BJ) too.", "check_against_measurements": "This reaction counts as unchecked, as the check had too few cases like it. A check on 9 measured activation energies (of β-hydride elimination from alkyls of B, Al and Ga, and of the decay of SiH4, Si2H6 and GeH4) missed its marks, as only 5 gave a saddle in PBE0. With ωB97M-V added for such saddles, 9 of the same cases give one, and ωB97M-V is off by a mean of 10 kJ/mol (6.3%), and most on Si2H6, whose saddle lies under its products. Its changes between like molecules are 83% off, and too few are clear for a verdict.", "from_the_separate_reactants_to_the_saddle_without_tunnelling": {"enthalpy_at_298_K_kJ_per_mol": {"ωB97M-V": 375.2, "PBE0-D3(BJ)": 365.1, "r²SCAN-D4": 353.4, "ωB97M(2)": 381.6, "CCSD(T)": 380.2}, "agreement": "The 5 values agree on its sign. They span 28 kJ/mol, or 8% of ωB97M-V's.", "its_parts_kJ_per_mol": {"ωB97M-V electronic energy": 395.2, "spin–orbit shift": 0.0, "PBE0-D3(BJ) zero-point energy": -19.5, "heating to 298 K": -0.6}, "PBE0-D3(BJ)_entropy_at_298_K_J_per_mol_K": 0, "ωB97M-V_Gibbs_energy_at_1_bar_kJ_per_mol": {"298 K": 375, "500 K": 375, "700 K": 373}, "D3(BJ)_dispersion's_part_of_PBE0's_value_kJ_per_mol": -3.8}, "saddle_in_PBE0-D3(BJ)": {"imaginary_wavenumber_cm⁻¹": 860, "breaking": [{"bond": "C–H", "length_Å": 1.694, "order": 0.22}, {"bond": "Ge–C", "length_Å": 2.398, "order": 0.28}], "forming": [{"bond": "Ge–H", "length_Å": 1.757, "order": 0.4}], "moving_hydrogen's_intrinsic_charge_e": -0.22, "centre's_intrinsic_charge_e": 1.06, "atoms_Å": "Ge 0.000 0.000 0.000; C 0.188 -0.660 1.836; H -0.476 -1.510 2.000; H 1.222 -0.943 2.027; H -0.087 0.131 2.535; C 1.049 -0.735 -1.488; H 1.120 0.017 -2.275; H 0.560 -1.619 -1.898; H 2.056 -0.978 -1.151; C -1.852 -0.580 -0.480; H -2.581 -0.202 0.237; H -2.123 -0.238 -1.479; H -1.876 -1.675 -0.465; C 0.860 3.015 1.400; C 0.444 2.450 0.083; C -0.891 2.216 -0.216; H 0.655 4.091 1.379; H 0.274 2.587 2.214; H 1.918 2.855 1.601; H 1.369 1.052 0.324; H 1.112 2.656 -0.747; H -1.634 2.238 0.571; H -1.238 2.209 -1.239"}}, "rates": {"method": "Transition-state theory for this one path, with no tunnelling or recrossing. It's capped where the step or its reverse would outrun the collisions of hard spheres 5 Å across. It's the forward rate alone, in the high-pressure limit, so a small molecule at a reactor's pressure can be far slower, and a surface far faster. The rates aren't checked against measurements, and an error of 10 kJ/mol changes one 8-fold at 300 °C. The methods share their entropies, whose error can be tenfold too, and isn't in the spread.", "200 °C": {"log10_of_the_rate_per_s": {"ωB97M-V": -28.4, "PBE0-D3(BJ)": -27.3, "r²SCAN-D4": -26.0, "ωB97M(2)": -29.1, "CCSD(T)": -28.9}, "spread_across_methods_in_powers_of_ten": 3.1, "in_ωB97M-V": {"set_by": "the saddle", "ΔH_kJ_per_mol": 376, "log10_of_the_prefactor_of_exp(−ΔH/RT)_per_s": 13.1}}, "300 °C": {"log10_of_the_rate_per_s": {"ωB97M-V": -21.0, "PBE0-D3(BJ)": -20.1, "r²SCAN-D4": -19.0, "ωB97M(2)": -21.6, "CCSD(T)": -21.5}, "spread_across_methods_in_powers_of_ten": 2.6, "in_ωB97M-V": {"set_by": "the saddle", "ΔH_kJ_per_mol": 376, "log10_of_the_prefactor_of_exp(−ΔH/RT)_per_s": 13.3}}, "400 °C": {"log10_of_the_rate_per_s": {"ωB97M-V": -15.8, "PBE0-D3(BJ)": -15.1, "r²SCAN-D4": -14.2, "ωB97M(2)": -16.3, "CCSD(T)": -16.2}, "spread_across_methods_in_powers_of_ten": 2.2, "in_ωB97M-V": {"set_by": "the saddle", "ΔH_kJ_per_mol": 376, "log10_of_the_prefactor_of_exp(−ΔH/RT)_per_s": 13.4}}}, "species": [{"species": "GeMe3(nPr)", "name": "trimethyl(propyl)germane", "formula": "C6H16Ge", "spin": "singlet", "starts_relaxed": {"by the learned potential": 32, "by DFT, until clearly higher": 3}, "in_PBE0-D3(BJ)": {"bonds_to_the_centre": [{"ligand": "Me", "count": 3, "distances_Å": {"Ge–C": 1.954}, "bond_order": 0.91, "relaxed_force_constant_N_per_m": 254, "ligand's_intrinsic_charge_e": -0.26}, {"ligand": "nPr", "count": 1, "distances_Å": {"Ge–C": 1.959}, "bond_order": 0.89, "relaxed_force_constant_N_per_m": 250, "ligand's_intrinsic_charge_e": -0.24}], "angles_degrees": {"C–Ge–C": [109, 110]}, "centre's_charge_e": {"intrinsic": 1.02, "Bader": 1.6}, "dipole_moment_D": 0.04, "highest_filled_level_eV": -7.57, "orbital_gap_eV": 7.31, "zero_point_energy_kJ_per_mol": 534.3, "entropy_at_298_K_J_per_mol_K": 451, "strongest_harmonic_infrared_bands_[cm⁻¹,km/mol]": [[606, 55], [837, 141], [3039, 75], [3114, 82], [3143, 68]], "atoms_Å": "Ge 0.000 0.000 0.000; C 0.541 -0.896 1.650; H -0.178 -0.700 2.447; H 0.598 -1.974 1.495; H 1.521 -0.546 1.976; C 1.329 -0.348 -1.388; H 2.315 -0.001 -1.074; H 1.062 0.163 -2.314; H 1.393 -1.418 -1.593; C -1.733 -0.690 -0.574; H -2.490 -0.508 0.190; H -2.053 -0.204 -1.497; H -1.678 -1.765 -0.754; C 1.035 4.076 0.989; C 1.167 2.580 0.753; C -0.136 1.929 0.312; H 0.711 4.587 0.079; H 0.294 4.285 1.764; H 1.982 4.521 1.303; H 1.526 2.101 1.670; H 1.941 2.401 -0.001; H -0.914 2.094 1.064; H -0.497 2.395 -0.611"}}, {"species": "GeHMe3", "name": "trimethylgermane", "formula": "C3H10Ge", "spin": "singlet", "starts_relaxed": {"by the learned potential": 16, "by DFT, until clearly higher": 1}, "in_PBE0-D3(BJ)": {"bonds_to_the_centre": [{"ligand": "H", "count": 1, "distances_Å": {"Ge–H": 1.539}, "bond_order": 0.93, "relaxed_force_constant_N_per_m": 255, "ligand's_intrinsic_charge_e": -0.12}, {"ligand": "Me", "count": 3, "distances_Å": {"Ge–C": 1.95}, "bond_order": 0.93, "relaxed_force_constant_N_per_m": 259, "ligand's_intrinsic_charge_e": -0.25}], "angles_degrees": {"C–Ge–C": [110], "C–Ge–H": [109]}, "centre's_charge_e": {"intrinsic": 0.86, "Bader": 1.55}, "dipole_moment_D": 0.51, "highest_filled_level_eV": -8.25, "orbital_gap_eV": 8.06, "zero_point_energy_kJ_per_mol": 308.7, "entropy_at_298_K_J_per_mol_K": 348, "strongest_harmonic_infrared_bands_[cm⁻¹,km/mol]": [[601, 93], [845, 185], [863, 59], [2094, 179], [3147, 56]], "atoms_Å": "Ge 0.000 0.000 0.000; H 0.802 0.991 -0.862; C -1.352 0.980 1.007; H -0.884 1.719 1.659; H -1.932 0.293 1.624; H -2.035 1.498 0.332; C -0.859 -1.306 -1.164; H -1.434 -2.017 -0.569; H -0.113 -1.858 -1.738; H -1.536 -0.812 -1.862; C 1.216 -0.905 1.227; H 0.664 -1.613 1.847; H 1.983 -1.451 0.678; H 1.708 -0.184 1.881"}}, {"species": "propene", "name": "propene", "formula": "C3H6", "smiles": "C=CC", "spin": "singlet"}], "run_times": ["search over shapes, conformers and spins, with the learned potential OrbMol-v2, 3 runs (9 to 23 atoms): 18 to 244 s each on 4 vCPUs (AMD EPYC).", "PBE0-D3(BJ) relaxations and vibrations, in the DFT code (23 atoms): 203 s on 8 vCPUs (AMD EPYC).", "single points in four functionals, with PBE0's charges and bond orders, in the DFT code, 2 runs (23 atoms): 109 to 129 s each on 8 vCPUs (AMD EPYC).", "PBE0-D3(BJ) relaxations and vibrations, in the DFT code, 2 runs (9 to 14 atoms): 12 to 91 s each on 4 vCPUs (AMD EPYC).", "single points in four functionals, with PBE0's charges and bond orders, in the DFT code, 2 runs (9 to 14 atoms): 27 to 69 s each on 4 vCPUs (AMD EPYC).", "CCSD(T) in a triple-zeta basis, and MP2 in a quadruple-zeta one, in the DFT code, 2 runs (23 atoms): 367 to 466 s each on 32 vCPUs (Intel Xeon).", "CCSD(T) in a triple-zeta basis, and MP2 in a quadruple-zeta one, in the DFT code (14 atoms): 48 s on 16 vCPUs (AMD EPYC).", "CCSD(T) in a triple-zeta basis, and MP2 in a quadruple-zeta one, in the DFT code (9 atoms): 7 s on 8 vCPUs (AMD EPYC).", "search for the saddle point, with the learned potential OrbMol-v2 (23 atoms): 599 s on 4 vCPUs (AMD EPYC).", "PBE0-D3(BJ) saddle search and vibrations, in the DFT code (23 atoms): 458 s on 8 vCPUs (AMD EPYC)."]}